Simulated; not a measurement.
{"formula": "Ca2TiNbN4", "space_group": "P2/m", "property": "Bader charges", "method": {"name": "r²SCAN, with Bader's analysis of the density", "program": "our DFT code", "known_error": "In our tests on over 100 crystals, our DFT code's and VASP's mean charges of an element differed by 0.01 e in the median, and by about 0.3 e at most, in perchlorates, where our DFT code's match a calculation with all the electrons."}, "notes": ["A Bader charge is not an oxidation state: in a salt it's usually smaller, and in an alloy it also counts how the atoms share the space.", "Our own script averages the atoms' charges, and gives any maximum of the density on a bond between two like atoms of a non-metal or metalloid to those atoms.", "Electrons between the atoms, as in an electride, count as an atom's unless the density has a maximum there."], "values": {"mean_charges_e": {"Ca": 1.38, "Ti": 2.0, "Nb": 2.27, "N": -1.76}, "mean_basin_volumes_Å3": {"Ca": 11.1, "Ti": 8.0, "Nb": 10.4, "N": 13.5}}, "structure": {"cell": {"a": 5.449, "b": 3.152, "c": 5.791, "beta": 108.24}, "sites": [["Ca", "1a", 0, 0, 0], ["Ca", "1e", 0.5, 0.5, 0], ["Ti", "1f", 0, 0.5, 0.5], ["Nb", "1g", 0.5, 0, 0.5], ["N", "2m", 0.236, 0, 0.7073], ["N", "2n", 0.2615, 0.5, 0.2887]], "relaxed_in": "r²SCAN", "starting_structure": "a calculated one from the Alexandria database"}, "ground_state": {"method": "r²SCAN", "program": "our DFT code", "energy_above_hull_meV_per_atom": 38, "magnetic_order": "none"}, "run_times": {"this_property": ["Our DFT code, r²SCAN single point with Bader charges (8 atoms, 936 k-points): 9 s on 16 vCPUs (AMD EPYC)."]}}